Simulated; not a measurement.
{"formula": "HgSe", "space_group": "P6_3/m", "property": "optical response and colour of a metal", "method": {"name": "r²SCAN+rVV10", "program": "dft", "known_error": "In our tests on 21 metals, its reflectance near 633 nm missed the measured one by 4 percentage points in the median, but by 19 to 28 in copper, TiN and AuAl₂, and in an earlier test by 38 in VN."}, "notes": ["The spectrum is that of independent particles, without local fields or spin–orbit coupling. The free electrons' damping isn't calculated, but taken as 0.1 eV. The transitions between bands are smeared by 0.1 eV, and their lifetimes, which would smooth peaks and dips, are left out.", "A reflectance is a flat surface's at normal incidence, and the colour is that of its mirror reflection in daylight. They and ε are means over polarisations. The film is free-standing and has that mean ε, and the sunlight is AM1.5G. The sphere is far smaller than the wavelength, and a value for a range is a mean over photon energy.", "Local fields would change ε most for light polarised perpendicular to its chains."], "caution": "Some of these results are doubtful; see the notes after them.", "values": {"unscreened_plasma_energy_of_free_electrons_eV": null, "polarisation_of_plasmon_and_onset": "none, as they are those of the mean ε", "lowest_plasmon_eV": null, "interband_onset_eV": null, "reflectance_percent": {"450 nm": 27, "550 nm": 25, "633 nm": 25, "650 nm": 25}, "permittivity_at_633_nm": {"ε1": 8.0, "ε2": 3.4}, "interband_ε2": {"0.5 eV": 2.4, "0.75 eV": 1.9, "1 eV": 1.9, "1.25 eV": 2.3, "1.5 eV": 2.5, "2 eV": 3.5, "3 eV": 4.7, "5 eV": 4.5}, "colour_CIELAB": {"L*": 57, "a*": 0, "b*": -2, "C*": 2}, "sunlight_absorbed_by_an_opaque_piece_percent": 75, "daylight_through_a_10_nm_film_percent": 63, "width_of_hyperbolic_range_eV": 0.0, "absorption_of_a_small_sphere_in_water_um2_per_um3": {"400 to 700 nm": 7.7, "700 to 1350 nm": 2.5}, "mean_interband_ε2_from_800_to_2500_nm": 2.1}, "structure": {"cell": {"a": 10.662, "c": 4.218}, "sites": [["Hg", "6h", 0.0578, 0.361, 0.25], ["Se", "6h", 0.1037, 0.6767, 0.25]], "relaxed_in": "r²SCAN+rVV10", "starting_structure": "a calculated one from the Alexandria database"}, "ground_state": {"method": "r²SCAN+rVV10", "program": "dft", "energy_above_hull_meV_per_atom": 121, "magnetic_order": "none"}, "notes_on_the_results": {"notes": ["In this method it is a semimetal, whose few free carriers depend on how the Fermi level is smeared. Their plasma energy comes out about 0.3 eV (0.1 across c and 0.5 along c), which is too rough to count as a value, and the plasmon gets none either.", "Up to 8 eV, the mean ε₂ of the transitions between bands has local peaks of 9.8 at 3.8 eV and 5.2 at 6.6 eV. It is already over 1 at 0.3 eV, the lowest energy that is looked at, so no onset is given.", "The absorption of a small sphere of it in water has no strong, clear peak between 0.5 and 5 eV, but rises to 69 μm² per μm³ by 5 eV. The sphere's plasmon needs ε₁ near −3.5 and a small ε₂.", "From 4.16 eV to 4.84 eV, ε₁ is negative for one polarisation and positive for another, and that is the widest of several such stretches. But to count as hyperbolic it has to be larger in size than ε₂ in both, and no such range is 0.05 eV wide. Within that stretch it comes nearest at 4.59 eV, where ε is 1.5 + 7.5i across c and −1.2 + 6.2i along c.", "The remaining notes are on the crystal's structure and ground state.", "The crystal lies 121 meV per atom above another structure of this formula, one from the Materials Project in space group P3_221.", "Another structure of this formula, a measured one (COD 9000047) in space group F-43m, lies 96 meV per atom below the crystal.", "The ground state's bands, in r²SCAN+rVV10, touch or overlap only slightly, and that functional can close a real gap."]}, "run_times": {"this_property": ["r²SCAN+rVV10 single point with independent-particle optics (12 atoms, 160 k-points, 218 bands, k·p interpolation between the k-points): 2.1 min on 4 vCPUs (AMD EPYC)."]}}